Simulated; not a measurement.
{"formula": "NiRh6Ir5", "space_group": "Cmmm", "property": "relaxed structure and formation energy", "method": {"name": "r²SCAN", "program": "our DFT code", "known_error": "On alloys and other crystals with few anions or none in our tests, it missed measured formation enthalpies by 0.05 eV per atom and volumes by 1.5% on average. Its competing phases and elements may have used any of our builds. Put on one zero, their energies agreed within 0.13 meV per atom in nine of ten, but about one magnetic run in fifty ended in another state."}, "notes": ["A learned potential took the relaxation's first steps, and DFT finished it. No distortion of lower symmetry was looked for, except any that an order of spins or orbitals brings, so the crystal may be unstable against one.", "The values with spin–orbit coupling rest on a further run, with no atom moved. All the others leave it out. In our tests on six compounds, our DFT code and VASP differed by 0.01 eV per atom on average in the coupling's effect on the formation energy.", "The hull is built from a list of measured and predicted phases of these elements, in the same method. Most of those were relaxed by a learned potential and then loosely by DFT, which in a few left the potential's cell as it was.", "In our tests the cohesive energies of 22 transition metals missed by 0.4 eV per atom on average, and a compound carries its elements' errors in proportion.", "The states at the Fermi level are averaged over about 0.1 eV.", "A label such as Rh1 counts that element's sites, in the structure's order.", "The formation energy is relative to ferromagnetic fcc Ni, fcc Rh and fcc Ir.", "Our list of phases has no other structure of this formula, so none was compared."], "caution": "Some of these results are doubtful; see the notes after them.", "structure": {"cell": {"a": 3.795, "b": 11.385, "c": 7.603}, "sites": [["Ni", "2a", 0, 0, 0], ["Rh", "4l", 0, 0.5, 0.2502], ["Rh", "8n", 0, 0.1653, 0.248], ["Ir", "2d", 0, 0, 0.5], ["Ir", "4i", 0, 0.3326, 0], ["Ir", "4j", 0, 0.3317, 0.5]], "relaxed_in": "r²SCAN", "before_relaxation": {"source": "a calculated one from the Alexandria database", "space_group": "Cmmm", "cell": {"a": 3.835, "b": 11.504, "c": 7.686}, "sites": [["Ni", "2a", 0, 0, 0], ["Rh", "4l", 0, 0.5, 0.2498], ["Rh", "8n", 0, 0.1655, 0.2484], ["Ir", "2d", 0, 0, 0.5], ["Ir", "4i", 0, 0.3325, 0], ["Ir", "4j", 0, 0.3319, 0.5]]}}, "values": {"formation_energy_eV_per_atom": -0.003, "energy_above_hull_meV_per_atom": 23, "cohesive_energy_eV_per_atom": 6.08, "band_gap_eV": 0.0, "states_at_fermi_level_per_eV_per_atom": 1.02, "unenhanced_sommerfeld_coefficient_mJ_per_K2_per_mol_of_atoms": 2.42, "density_g_per_cm3": 16.55, "volume_Å3_per_atom": 13.69, "magnetic_order": "none", "kind_of_order_is_decided_in_this_method": false, "list_of_orders": [{"order": "spins opposed in all of the Ni–Ni pairs at 6.00 Å and none at 7.60 Å (0.4 μB on Ni)", "energy_meV_per_magnetic_atom": -3.4}, {"order": "no moments", "energy_meV_per_magnetic_atom": 0}], "formation_energy_with_spin_orbit_eV_per_atom": -0.014, "band_gap_with_spin_orbit_eV": 0.0, "states_at_fermi_level_with_spin_orbit_per_eV_per_atom": 1.05, "dimensions_of_bonding": 3, "is_polar": false, "nearest_neighbours_Å": {"Ir–Ir": 2.66, "Ni–Rh": 2.66, "Rh–Rh": 2.67, "Rh–Ir": 2.68}, "neighbours": {"Ni": "8 Rh (4 at 2.66 and 4 at 2.69 Å) and 4 Ir at 2.69 Å [cuboctahedron]", "Rh1": "4 Rh at 2.67 Å, 6 Ir (2 at 2.68, 2 at 2.69 and 2 at 2.70 Å) and 2 Ni at 2.69 Å [cuboctahedron]", "Rh2": "1 Ni at 2.66 Å, 4 Rh (2 at 2.67 and 2 at 2.71 Å) and 7 Ir (3 at 2.68, 2 at 2.69 and 2 at 2.70 Å) [cuboctahedron]", "Ir1": "8 Rh (4 at 2.68 and 4 at 2.69 Å) and 4 Ir at 2.70 Å [cuboctahedron]", "Ir2": "2 Ir at 2.67 Å, 8 Rh (6 at 2.68 and 2 at 2.69 Å) and 2 Ni at 2.69 Å [cuboctahedron]", "Ir3": "4 Ir (2 at 2.66 and 2 at 2.70 Å) and 8 Rh (2 at 2.69 and 6 at 2.70 Å) [cuboctahedron]"}, "shortest_distances_of_other_pairs_Å": {"Ni–Ni": 3.8}, "lowest_mixture_of_other_formulas": [{"formula": "Rh2Ir", "space_group": "Immm", "share_of_atoms": 0.583, "formation_energy_eV_per_atom": -0.025, "structure_is_from": "Alexandria"}, {"formula": "Rh4Ir5", "space_group": "I4/mmm", "share_of_atoms": 0.25, "formation_energy_eV_per_atom": -0.028, "structure_is_from": "OQMD"}, {"formula": "NiIr", "space_group": "I4_1/amd", "share_of_atoms": 0.167, "formation_energy_eV_per_atom": -0.021, "structure_is_from": "Alexandria"}], "energy_above_that_mixture_meV_per_atom": 23}, "notes_on_the_results": {"notes": ["The magnetic order is undecided, since the lowest states are too close to rank with confidence. One of them has a net moment of 0.4 μB per formula unit, and the values are for another.", "No state is clearly lower than this one, of those found from 14 collinear starts. The list's distances and energies, per Ni, are from rougher runs with fewer k-points, on the structure relaxed from parallel spins. With the two compared states relaxed and with the full k-points, the lowest of them lies 0.3 meV per Ni below this state, which is too little to count."]}, "run_times": {"relaxation_and_ground_state": ["The learned potential PET-OMat, first guess at the structure, which DFT may not use (12 atoms): 10 s on 4 vCPUs (AMD EPYC).", "Our DFT code, r²SCAN single point, 5 runs (12 atoms): from 17 s (288 k-points, light settings) to 30 s (540 k-points) on 4 vCPUs (Intel Xeon), summing to 2.0 min.", "Our DFT code, r²SCAN single point, 23 runs (spin-polarised): from 8 s (12 atoms, 288 k-points, light settings) to 2.4 min (24 atoms, 192 k-points, light settings) on 16 vCPUs, summing to 13 min.", "Our DFT code, r²SCAN relaxation, 2 runs (12 atoms, 240 k-points, spin-polarised, 5 steps): 17 to 56 s each on 16 vCPUs.", "Our DFT code, r²SCAN single point with band energies (12 atoms, 288 k-points, bands at 204 k-points): 17 s on 16 vCPUs (Intel Xeon).", "Our DFT code, r²SCAN single point with density of states (12 atoms, 108 k-points, 864-point k-mesh for the density of states): 12 s on 16 vCPUs (Intel Xeon).", "Our DFT code, r²SCAN+SOC single point with density of states (12 atoms, 108 k-points, 864-point k-mesh for the density of states): 80 s on 16 vCPUs (Intel Xeon).", "Together these used 4.3 vCPU-hours."]}}